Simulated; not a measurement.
{"formula": "Ba4NbAs4", "space_group": "P4_2/nmc", "property": "electric field gradients and quadrupole couplings", "method": {"name": "r²SCAN+rVV10", "program": "dft", "known_error": "In our tests on 74 crystals, none a known magnet or with a U, 83 quadrupole couplings lay typically 10% from the measured ones, but small ones can be far off, and in four salts with nearly degenerate d orbitals Fe's Mössbauer splittings were mostly 1.6 to 3 times too large."}, "notes": ["The gradients are for atoms at rest. Vzz is the tensor's principal value of largest size. A coupling is the size of eQVzz/h, for the isotope's tabulated quadrupole moment Q (Stone, IAEA, INDC(NDS)-0833, 2021).", "The gradients are those of the magnetic state, whose order, uneven filling of the orbitals or slight distortion can give a site a gradient or an asymmetry that the structure's symmetry forbids. Where it makes a site's atoms differ, the largest is given. An NQR line leaves out the hyperfine field of that order, which would split it."], "caution": "Some of these results are doubtful; see the notes after them.", "values": {"sites": {"Ba": {"Vzz_1e21_V_per_m2": 3.22, "asymmetry": 0.13, "isotope": "137Ba", "quadrupole_coupling_size_MHz": 18.4, "highest_NQR_line_MHz": 9.22}, "Nb": {"Vzz_1e21_V_per_m2": 0.88, "asymmetry": 0.0, "isotope": "93Nb", "quadrupole_coupling_size_MHz": 6.79, "highest_NQR_line_MHz": 1.13}, "As": {"Vzz_1e21_V_per_m2": -4.47, "asymmetry": 0.7, "Vzz_axis": "towards a neighbouring Nb", "isotope": "75As", "quadrupole_coupling_size_MHz": 33.6, "highest_NQR_line_MHz": 18.1}}}, "structure": {"origin_choice": 2, "cell": {"a": 9.441, "c": 6.908}, "sites": [["Ba", "8g", 0.25, 0.0281, 0.5712], ["Nb", "2a", 0.75, 0.25, 0.75], ["As", "8g", 0.25, 0.529, 0.0506]], "relaxed_in": "r²SCAN+rVV10", "starting_structure": "a calculated one from the Alexandria database"}, "ground_state": {"method": "r²SCAN+rVV10", "program": "dft", "energy_above_hull_meV_per_atom": 74, "magnetic_order": "ferromagnetic"}, "notes_on_the_results": {"notes": ["By Löwdin's projections, As's p orbital along the axis of Vzz holds 1.28 electrons, and the two across it 1.32 each on average. These counts move charge from anions to cations, so they compare only between sites with like neighbours, and to about 0.03 electron. In our tests an imbalance of under 0.2 electron followed the gradient poorly.", "At Ba and Nb, a coarser mesh of k-points may change the gradient by up to a quarter, or by 0.04 × 10²¹ V/m² where it is small.", "The remaining notes are on the crystal's structure and ground state.", "DFT often gives a metal weak moments that the real one lacks, so this one's may not be real."]}, "run_times": {"this_property": ["r²SCAN+rVV10 single point with electric field gradients, 2 runs (18 atoms, spin-polarised): 99 s (144 k-points) and 2.6 min (300 k-points) on 16 vCPUs (Intel Xeon).", "r²SCAN+rVV10 single point (18 atoms, 144 k-points, spin-polarised): 47 s on 16 vCPUs (AMD EPYC).", "Together these used 80 vCPU-minutes."]}}